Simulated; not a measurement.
{"formula": "LaRh4Sn", "space_group": "F-43m", "property": "electric field gradients and quadrupole couplings", "method": {"name": "r²SCAN", "program": "dft", "known_error": "In our tests on 74 crystals, 83 quadrupole couplings of various elements lay typically 10% from the measured ones, and within 25% four times in five, though small ones can be far off."}, "notes": ["The gradients are for atoms at rest. Vzz is the tensor's principal value of largest size.", "Spin–orbit coupling is left out, which can move the gradients at and beside Sn. In our tests it moved some heavy elements' by next to nothing, and Bi's in Bi₂Se₃ by over half."], "values": {"sites": {"La": {"Vzz_1e21_V_per_m2": 0.0}, "Rh": {"Vzz_1e21_V_per_m2": -1.81, "asymmetry": 0.0, "Vzz_axis": "along ⟨111⟩"}, "Sn": {"Vzz_1e21_V_per_m2": 0.0}}}, "structure": {"cell": {"a": 7.54}, "sites": [["La", "4a", 0, 0, 0], ["Rh", "16e", 0.6235, 0.6235, 0.6235], ["Sn", "4c", 0.25, 0.25, 0.25]], "relaxed_in": "r²SCAN", "starting_structure": "a calculated one from the Alexandria database"}, "ground_state": {"method": "r²SCAN", "program": "dft", "energy_above_hull_meV_per_atom": 137, "magnetic_order": "none"}, "notes_on_the_results": {"notes": ["Among the atoms of Rh, Vzz lies along 4 different directions.", "By Löwdin's projections, Rh's d orbitals hold 8.31 electrons, and dxy + dx²−y² − (dxz + dyz)/2 − dz² is +0.24, with z along the axis of Vzz. These counts move charge from anions to cations, so they compare only between sites with like neighbours, and to about 0.03 electron. A positive imbalance makes Vzz more positive, but uneven p orbitals, which aren't counted, often outweigh it."]}, "run_times": {"this_property": ["r²SCAN single point with electric field gradients, 2 runs (6 atoms): 22 s (12×12×12 k-mesh) and 38 s (16×16×16 k-mesh) on 4 vCPUs (Intel Xeon).", "r²SCAN single point (6 atoms, 1,024 k-points): 20 s on 4 vCPUs (Intel Xeon).", "Together these used 5.3 vCPU-minutes."]}}